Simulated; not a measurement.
{"formula": "Ca2MgSi2", "space_group": "C2/m", "property": "orbital make-up of the electronic states", "method": {"name": "r²SCAN, with Löwdin's projections of the states", "program": "our DFT code", "known_error": "In our tests on 61 crystals, our DFT code and VASP agreed within 0.05 eV on a centre and 1 point on a share nine times in ten, but another choice of orbitals often changes a share by 10 to 60% of itself, and typically moves a centre by 0.1 eV, or by 0.3 for an early metal's d and 0.7 for a metal's p."}, "notes": ["Our DFT code projects the states on free atoms' orbitals, made orthogonal by Löwdin's method, and our own script averages over energy, so counts and shares are approximate.", "A shell's centre is the mean energy of the middle 80% of its filled states, over all its element's atoms, and its marks are the means around their 10% and 90% points. Its count includes its share of the bonds, so a formally empty shell has one too.", "Energies are from the Fermi level, and states are counted down to −17 eV. A shell may have gaps between its marks, so its centre is a mean and needn't be a level. Weight in a distant band can pull a mark far out, and the centre too.", "Densities of states are of both spins, and are converged to about 5%, except beside narrow peaks and in dips. Those at the Fermi level are averaged over about 0.1 eV, so beside a steep edge they take in its tail.", "The rest of the states lies in shells that aren't named, such as most elements' outer s, or in no orbital, as between the atoms. Most metals' empty p shells aren't projected on, so their neighbours' counts and shares take in part of that weight.", "The empty d shell of Ca is projected on for the shares, and not for the counts.", "The d shell of Ca is wide enough to take in part of the neighbours' states, so its weight at the Fermi level can be too high."], "structure": {"cell": {"a": 11.314, "b": 4.492, "c": 10.591, "beta": 119.77}, "sites": [["Ca", "4i", 0.0131, 0, 0.1852], ["Ca", "4i", 0.1803, 0, 0.5999], ["Mg", "4i", 0.2799, 0, 0.1276], ["Si", "4i", 0.3756, 0, 0.9334], ["Si", "4i", 0.4834, 0, 0.6081]], "relaxed_in": "r²SCAN", "starting_structure": "a calculated one from the Alexandria database"}, "values": {"filled_shells": {"Si 3p": {"electrons_per_atom": 4.0, "centre_eV": -2.43, "lower_mark_eV": -4.9, "upper_mark_eV": -0.9}}, "states_at_the_fermi_level_per_eV_per_atom": 0.21, "mean_states_per_eV_per_atom_in_ranges_from_the_fermi_level": {"−1.5 to 0 eV": 0.35, "−0.3 to 0 eV": 0.18, "0 to 0.3 eV": 0.38, "0 to 1.5 eV": 0.49}, "shares_at_the_fermi_level_percent": {"Ca 3d": 45, "Si 3p": 27, "the rest": 28}, "states_at_the_fermi_level_per_eV_per_atom_of_its_element": {"Ca 3d": 0.24, "Si 3p": 0.14}}, "ground_state": {"method": "r²SCAN", "program": "our DFT code", "energy_above_hull_meV_per_atom": 63, "magnetic_order": "none"}, "notes_on_the_results": {"notes": ["Within 1.5 eV of the Fermi level the density of states, per eV and atom and averaged over about 0.1 eV, is highest (0.64) at +0.60 eV. Within 1.5 eV of the Fermi level it is lowest (0.17) at −0.10 eV."]}, "run_times": {"this_property": ["Our DFT code, r²SCAN single point with density of states, 2 runs (10 atoms, 9×9×9 k-mesh, 16×16×16 k-mesh for the density of states): 72 to 75 s each on 16 vCPUs (AMD EPYC).", "Of these, the runs added for the analysis of the shells (methods run: r²SCAN) used 20 vCPU-minutes.", "Of these, the runs added for the analysis of the Fermi level (methods run: r²SCAN) used 19 vCPU-minutes.", "A calculation may also rest on runs that weren't added for it."]}}